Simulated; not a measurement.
{"formula": "CeZnSbO", "space_group": "P4/nmm", "property": "a calculation that gave no result", "of": {"calculation": "small strains"}, "method": {"name": "small strains, for the crystal as relaxed in r²SCAN", "program": "The DFT code for the ground state"}, "notes": ["The remaining notes are on the crystal's structure and ground state.", "r²SCAN leaves the 4f electron of trivalent Ce at the Fermi level, which can make an insulator a metal. A partly filled 4f shell has several states in r²SCAN, and a calculation can end in one that is up to 0.1 eV per atom above the lowest.", "r²SCAN can give a metal moments that are too large, or that the real one lacks, and can choose the wrong order."], "caution": "The crystal's structure or ground state is in some doubt; see the notes after the results.", "structure": {"origin_choice": 2, "cell": {"a": 4.191, "c": 9.551}, "sites": [["Ce", "2c", 0.25, 0.25, 0.3809], ["Zn", "2a", 0.75, 0.25, 0], ["Sb", "2c", 0.25, 0.25, 0.8199], ["O", "2b", 0.75, 0.25, 0.5]], "relaxed_in": "r²SCAN", "starting_structure": "a calculated one from the Materials Project"}, "ground_state": {"method": "r²SCAN", "program": "dft", "energy_above_hull_meV_per_atom": 0, "magnetic_order": "ferromagnetic", "kind_of_order_is_decided_in_this_method": false}, "notes_on_the_results": {"notes": ["A strained cell's electrons did not reach self-consistency.", "The remaining notes are on the crystal's structure and ground state.", "The magnetic order is undecided, since the lowest states are too close to rank with confidence.", "A distortion to a lower symmetry strains the crystal by up to 0.4% and shifts atoms by up to 0.03 Å, which is averaged out in the structure that is given.", "The ground state's bands, in r²SCAN, touch or overlap only slightly, and that functional can close a real gap."]}, "run_times": {"this_calculation": ["r²SCAN relaxation in a fixed cell for the elastic constants, with its SCF unconverged, 9 runs (16 atoms, 432 k-points, spin-polarised): 9.2 to 29 min each on 16 vCPUs (AMD EPYC), summing to 2.3 h.", "r²SCAN relaxation in a fixed cell for the elastic constants, 4 runs (16 atoms, 432 k-points, spin-polarised): from 19 min (6 steps) to 37 min (7 steps) on 16 vCPUs (AMD EPYC), summing to 1.9 h.", "Together these used 68 vCPU-hours."]}}